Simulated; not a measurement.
{"formula": "C4H24B2MgN4", "space_group": "P2_12_12", "property": "band gap", "method": {"name": "HSE06, without phonons or spin–orbit coupling, but for the values that name the coupling", "program": "dft", "known_error": "In our tests on crystals of molecules or rare-gas atoms, HSE06's gap was 2 to 4.6 eV narrower than our G₀W₀'s and 3.8 narrower than one measured band gap, though 0.3 above one edge of absorption."}, "notes": ["Coordinates of k are in the reciprocal axes of the conventional cell."], "structure": {"cell": {"a": 8.363, "b": 9.002, "c": 6.974}, "sites": [["N", "4c", 0.146, 0.1224, 0.3225], ["N", "4c", 0.137, 0.7969, 0.1299], ["H", "4c", 0.0123, 0.389, 0.7533], ["H", "4c", 0.0671, 0.9058, 0.6748], ["H", "4c", 0.1019, 0.0628, 0.8695], ["H", "4c", 0.1181, 0.5102, 0.9577], ["H", "4c", 0.1313, 0.3403, 0.4478], ["H", "4c", 0.127, 0.0805, 0.4565], ["H", "4c", 0.1171, 0.7315, 0.0127], ["H", "4c", 0.1488, 0.3338, 0.1956], ["H", "4c", 0.1265, 0.5978, 0.2973], ["H", "4c", 0.1403, 0.7664, 0.4271], ["H", "4c", 0.2433, 0.3177, 0.8651], ["H", "4c", 0.2343, 0.6142, 0.7033], ["Mg", "2a", 0, 0, 0.1197], ["B", "2a", 0, 0, 0.77], ["B", "2b", 0, 0.5, 0.8551], ["C", "4c", 0.094, 0.2796, 0.3193], ["C", "4c", 0.0866, 0.7136, 0.3016]], "relaxed_in": "r²SCAN+rVV10", "starting_structure": "a measured one from the Crystallography Open Database"}, "values": {"band_gap_eV": 7.6, "gap_type": "indirect", "valence_top_at": "zone-boundary point k = (0, 0, 0.5)", "conduction_bottom_at": "Γ", "least_direct_gap_eV": 7.66, "least_direct_gap_at": "Γ", "band_gap_with_spin_orbit_eV": 7.6}, "ground_state": {"method": "r²SCAN+rVV10", "program": "dft", "energy_above_hull_meV_per_atom": 162, "band_gap_eV": 6.56, "magnetic_order": "none"}, "notes_on_the_results": {"notes": ["Spin–orbit coupling doesn't change the gap in r²SCAN on this structure, and so is taken not to change HSE06's.", "The remaining notes are on the crystal's structure and ground state.", "Its volume ends 11% smaller than in the measured structure from which it began. The calculation leaves out thermal and zero-point expansion."]}, "run_times": {"this_property": ["HSE06 single point with band energies (70 atoms, 12 k-points, bands at 8 k-points): 38 s on 16 vCPUs (AMD EPYC).", "r²SCAN single point, 2 runs (70 atoms): 9 s (24 k-points) and 13 s (72 k-points) on 16 vCPUs (AMD EPYC).", "r²SCAN single point with band energies, 2 runs (70 atoms, 24 k-points): 24 s (bands at 33 k-points) and 30 s (bands at 60 k-points) on 16 vCPUs (AMD EPYC).", "r²SCAN+SOC single point with band energies (70 atoms, 24 k-points, with a search for the band edges over many further k-points): 92 s on 16 vCPUs (AMD EPYC).", "Together these used 55 vCPU-minutes.", "Of these, the runs added for a study of the band edges with spin–orbit coupling (methods run: r²SCAN, r²SCAN+SOC) used 45 vCPU-minutes.", "A calculation may also rest on runs that weren't added for it."]}}